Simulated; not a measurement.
{"defect": "interstitial H", "place": "2.1 Å into the amorphous SiO₂ from interface 2, the first interface of SiO₂ with ZrO₂", "stack": "ZrO₂/SiO₂ on Si(001)", "series": ["interstitial H in a stack of ZrO₂/SiO₂ on Si(001), by its depth at interface 2, the first interface of SiO₂ with ZrO₂"], "model": "The clean cell has 289 atoms and is 10.9 × 10.9 Å in the plane. It repeats 16 Å of Si, 6 Å of amorphous SiO₂, 10 Å of amorphous ZrO₂ and 6 Å of amorphous SiO₂, with no vacuum. The cell is a periodic stack of 16 Å of Si(001), at its own r²SCAN lattice in the plane, and 10 Å of amorphous ZrO₂, of about 5.5 g/cm³, with 6 Å of amorphous SiO₂ between them on each side. The channel's two faces have 24 Si–O and 4 Si–H bonds, and 2 Si–Si between their own atoms. The film has just enough oxygen to close every shell. The learned potentials NEP89 and PET-MAD melted the film and cooled it over about 160 ps, with restraints that kept the faces' chosen bonds, the layers and a small dipole, and kept it from crystallising. It was chosen from several such quenches for a clean gap and a weak field in the channel, in r²SCAN, as HfO₂/SiO₂ on Si(001), whose elements were then changed. r²SCAN made and undid 12 defects in it, to let it settle, and relaxed its atoms and its period. A real interface has many local structures, and this is only one model.", "method": "Plane-wave PAW DFT in our DFT code, with waves that fade out about a cutoff of 510 eV and end at 561, the one k-point (¼, ¼, ¼) and 0.01 eV of Gaussian smearing. The meta-GGA r²SCAN and the screened hybrid HSE06 each relaxed all the atoms, at a fixed lattice. The learned potential PET-MAD, which knows no charge, relaxed 74 starts near this site and proposed 32 forms. Rough neutral single points, and then the relaxed states' orbitals, suggested which charges could be stable with the Fermi level between about -1.6 and 2.7 eV on HSE06's scale below. No charge past ±4 was tried, nor past ±2 in a cell that differs from the clean one only by an O atom or an added H. r²SCAN relaxed the likeliest forms, and some that were built by rule, with the charge +1, 0 or −1. In each charge that it held, it also relaxed any new form among the lowest two that another learned potential found from those forms and 32 or more distortions. That search had two rounds, whose starts and forms are counted together, repeats included. The second had more and other distortions, and handed up to twice as many forms to r²SCAN. HSE06 relaxed the lowest of them and further starts, with the charge +1, 0 or −1. Each charge's lowest state was then solved again, in every functional, with a free spin and a search for lower electronic states. A charge counts only if it stays at the defect. Its periodic images are removed by this study's own solution of Komsa and Pasquarello's model, with a Gaussian charge and a fitted dipole between layers of calculated permittivity, lined up at the far atoms. As a check, HSE06 relaxed each state again in a cell of twice the area, without that search. A layer's band edges are calculated apart, in the same functional on a k-mesh, and lined up by the potential at its inner atoms. They are the bulk material's, and lack a thin layer's confinement, though a monolayer's are those of the lone sheet. A crystal's have r²SCAN's shift from spin–orbit coupling, which nothing else has, and a glass's lie in the tails of its bands. No energy has vibrations or temperature.", "known_errors": "Against 10 measured levels of dangling bonds at Si and SiC under SiO₂, HSE06 was 0.58 eV off on average (28% of the gap). That failed our check, as it did no better between like cases than predicting no change. On Si its +1/0 levels were on average 0.31 eV too low (28%), and its 0/−1 levels 0.13 eV too high (12%). On SiC those of a C adatom over a second-layer C, which may not be the measured centre, were 2.01 eV too high (62%). Against 46 measured levels of main-group defects in bulk crystals, placed in the middle of such stacks' channels, HSE06 gave a value for 43, and was 0.13 eV off on average (7% of the gap). That missed our marks, but beat predicting no change between like cases. Against 24 measured levels of transition metals placed likewise, HSE06 was 0.18 eV off on average (13% of the gap). That passed our check. Against 9 measured levels in insulators, which are less surely assigned, HSE06 gave a value for 7, and was 0.54 eV off on average (8% of the insulator's calculated gap), mostly too low. That missed our marks, but beat predicting no change between like cases. Against 36 measured valence offsets at insulators, HSE06 was 0.73 eV off on average (36% of their size), mostly too low. That missed our marks, but beat predicting no change between like cases. HSE06's isotropic hyperfine couplings were a median of 22% from 9 measured ones. That missed our marks, but beat predicting no change between like cases. This stack's HSE06 barrier for holes from Si into amorphous SiO₂, as a mean over its interfaces, is 0.61 eV (14%) under the median of 4 laboratories' measurements. This stack's HSE06 barrier for electrons from the valence edge of Si into amorphous SiO₂, as a mean over its interfaces, is 0.63 eV (15%) under the median of 2 laboratories' measurements. A 4×4 k-mesh moved r²SCAN's formation energies of seven defects by up to 0.03 eV (about 1%) in a stack on Si that is 12 Å wide, and a Si vacancy's by 0.18 eV (about 5%) in one of 11 Å. The search for forms had one round unless the method says two, and it can miss a lower one, above all in a glass. After one round, a harder search put some charge over 0.1 eV lower in r²SCAN in 18 of 70 random defects, by 0.55 eV on average (19% of those formation energies) and up to 1.3. After two, a third round did so in 8 of 50 others, by 0.47 eV on average (23% of those formation energies) and up to 1.0. A state with fewer than two unpaired electrons had our DFT code's light search for lower electronic states, and its standard one lowered none of 180 such states. In 139 defects, VASP's r²SCAN levels on the same structures differed by 0.02 eV on average (0.8% of the first layer's HSE06 gap).", "notes": ["In charge +1 the atoms ended in different forms in HSE06 and r²SCAN, so part of their difference is one of structure.", "The defect may have further levels in its own layer's wider gap, since a charge whose orbital lies in the bands of Si can't be kept on it here.", "At a level outside the gap of Si, one of the two charges would in time give its carrier to those bands. It stays at the defect here, since this thin cell's gap is wider or its own atoms hold it."], "conventions": "Edges, levels and orbitals count from each functional's own valence edge of Si, where that layer comes nearest to the defect. A formation energy has the Fermi level there, and exchanges atoms with H₂ molecules. Atoms keep their numbers in the clean stack. The near atoms' places count from the defect's centre, with z across the layers. Each is at its periodic image nearest that, so a bond may cross the cell's edge. An IAO charge is an atom's charge in our DFT code's intrinsic atomic orbitals. A distortion includes any shift of whole layers against each other, which so small a cell can exaggerate.", "band_edges_eV": {"HSE06": {"Si": {"valence": 0.0, "conduction": 1.13}, "amorphous SiO₂": {"valence": -3.63, "conduction": 3.84}, "amorphous ZrO₂": {"valence": -3.09, "conduction": 1.97}}, "HISS": {"Si": {"valence": 0.0, "conduction": 1.41}, "amorphous SiO₂": {"valence": -4.14, "conduction": 4.4}, "amorphous ZrO₂": {"valence": -3.52, "conduction": 2.34}}, "TASK": {"Si": {"valence": 0.0, "conduction": 1.0}, "amorphous SiO₂": {"valence": -3.39, "conduction": 5.11}, "amorphous ZrO₂": {"valence": -2.83, "conduction": 1.84}}, "r²SCAN": {"Si": {"valence": 0.0, "conduction": 0.76}, "amorphous SiO₂": {"valence": -3.04, "conduction": 3.32}, "amorphous ZrO₂": {"valence": -2.63, "conduction": 1.36}}, "G₀W₀ from HSE06, in the bulk crystal, on HSE06's scale, with no like correction to the defect's levels": {"known_error": "G₀W₀'s edges aren't shown to be better than the hybrids'. It has no vertex terms or vibrations, its gap of Si is 1.41 eV, or 26% over the 1.12 measured at room temperature, and a start from r²SCAN made seven crystals' gaps 6 to 15% narrower.", "Si": {"valence": -0.55, "conduction": 0.86}}}, "lowest held charges as the Fermi level rises through the gap of Si": {"HSE06": ["+1", "−1"], "HISS": ["+1", "−1"], "TASK": ["+1", "−1"], "r²SCAN": ["+1", "−1"]}, "charge_transition_levels": [{"charges": "+1/0", "eV": {"HISS": 2.81, "TASK": 2.38, "r²SCAN": 2.18}, "against Si": {"over the conduction edge": ["HSE06", "HISS", "TASK", "r²SCAN"]}, "in_HSE06": {"both_charges_can_be_the_lowest": false, "mass_weighted_distortion_angstrom_root_u": 7.0, "note": "The two charges differ in their bonds, so the distortion and any relaxation energy include that rebonding, which may have a barrier.", "from the edges of Si, eV": {"over_valence": 2.65, "under_conduction": -1.52}, "from the edges of amorphous SiO₂, eV": {"over_valence": 6.28, "under_conduction": 1.19}, "from the edges of amorphous ZrO₂, eV": {"over_valence": 5.74, "under_conduction": -0.68}, "eV in a cell of twice the area": 2.62}}, {"charges": "+1/−1", "eV": {"HISS": 0.68, "TASK": 0.07, "r²SCAN": 0.19}, "against Si": {"in the gap": ["HSE06", "HISS", "TASK", "r²SCAN"]}, "in_HSE06": {"both_charges_can_be_the_lowest": true, "mass_weighted_distortion_angstrom_root_u": 11.4, "note": "The two charges differ in their bonds, so the distortion and any relaxation energy include that rebonding, which may have a barrier.", "from the edges of Si, eV": {"over_valence": 0.52, "under_conduction": 0.6}, "from the edges of amorphous SiO₂, eV": {"over_valence": 4.16, "under_conduction": 3.32}, "from the edges of amorphous ZrO₂, eV": {"over_valence": 3.61, "under_conduction": 1.45}, "eV in a cell of twice the area": 0.51}}, {"charges": "0/−1", "eV": {"HISS": -1.46, "TASK": -2.25, "r²SCAN": -1.79}, "against Si": {"under the valence edge": ["HSE06", "HISS", "TASK", "r²SCAN"]}, "in_HSE06": {"both_charges_can_be_the_lowest": false, "mass_weighted_distortion_angstrom_root_u": 8.2, "note": "The two charges differ in their bonds, so the distortion and any relaxation energy include that rebonding, which may have a barrier.", "from the edges of Si, eV": {"over_valence": -1.61, "under_conduction": 2.73}, "from the edges of amorphous SiO₂, eV": {"over_valence": 2.03, "under_conduction": 5.44}, "from the edges of amorphous ZrO₂, eV": {"over_valence": 1.49, "under_conduction": 3.58}, "eV in a cell of twice the area": -1.6}}], "U = E(q+1) + E(q−1) − 2E(q), in eV, by q": {"0": {"HSE06": -4.26, "HISS": -4.27, "TASK": -4.63, "r²SCAN": -3.97}}, "charge_states": [{"charge": "+1", "formation_energy_eV": {"HISS": -0.46, "r²SCAN": 0.1}, "in_HSE06": {"net_spin_moment_mu_B": 0, "atoms": [{"atom": "H290", "bonds_angstrom": {"O132": 0.97}, "iao_charge": 0.41}, {"atom": "O132", "bonds_angstrom": {"H290": 0.97, "Si271": 1.644, "Zr239": 2.428}, "bond_angles_degrees": [109.4, 114.2, 123.2], "iao_charge": -0.8, "iao_charge_in_the_clean_stack": -0.9}, {"atom": "Zr285", "bonds_angstrom": {"O183": 2.039, "O234": 2.045, "O151": 2.056, "O231": 2.073, "O179": 2.127, "O225": 2.13}, "iao_charge": 1.57, "iao_charge_in_the_clean_stack": 1.57}], "new_bonds_angstrom": {"O132–H290": 0.97}, "broken_bonds_angstrom": {"O132–Zr285": 3.34}, "largest_move_of_a_host_atom_angstrom": {"within 5 Å": 0.71, "beyond": 0.22}, "included_correction_for_periodic_images_eV": -0.07, "near_atoms_angstrom": {"H290": [-1.77, 1.04, 0.72], "O120": [-2.3, 0.21, -1.1], "O241": [-2.13, -1.34, 0.98], "O164": [2.01, -0.53, 1.75], "O289": [2.58, -0.29, -0.92], "O132": [-1.88, 1.23, 1.66], "Si138": [2.55, -1.22, 0.39], "O127": [0.36, 2.44, 1.51], "O220": [1.49, 1.74, -1.9], "O236": [-1.15, 2.45, -1.27], "O201": [1.66, -2.56, 0.09], "Si254": [-2.96, -1.07, -0.38], "Si160": [0.35, 2.87, -1.79], "Si119": [-2.39, 1.61, -1.93], "Si271": [-1.08, 2.56, 2.18], "Si251": [2.9, 0.94, -1.88], "Zr239": [-1.95, -0.86, 2.91], "O286": [0.4, -2.46, 2.69], "O225": [-1.28, 2.57, 3.82], "O231": [-3.34, 0.32, 3.67], "Zr285": [-3.23, 2.18, 4.57], "O183": [-4.63, 3.05, 3.37], "O151": [-2.32, 1.23, 6.15], "O179": [-4.9, 1.22, 5.48], "O234": [-3.79, 3.73, 5.78]}}, "change of HSE06's formation energy in a cell of twice the area, eV": 0.03, "higher_forms_without_the_electronic_search": {"HSE06": [{"eV_higher": 0.04, "net_spin_moment_mu_B": 0, "new_bonds_angstrom": {"O164–H290": 0.98}}], "r²SCAN": [{"eV_higher": 0.13, "net_spin_moment_mu_B": 0, "new_bonds_angstrom": {"O121–Zr239": 2.38, "O165–Zr274": 2.28, "O215–H290": 0.97}, "broken_bonds_angstrom": {"Zr136–O165": 2.86, "Zr174–O263": 3.52, "O215–Zr274": 3.69, "Zr239–O286": 3.59}}, {"eV_higher": 0.54, "net_spin_moment_mu_B": 0, "new_bonds_angstrom": {"O121–Zr239": 2.54, "O241–H290": 0.97}, "broken_bonds_angstrom": {"O132–Zr285": 3.33, "Zr208–O273": 2.86, "Zr239–O286": 3.24}}, {"eV_higher": 0.67, "net_spin_moment_mu_B": 0, "new_bonds_angstrom": {"O130–Si271": 1.84, "O132–H290": 0.97, "O225–Zr274": 2.82}, "broken_bonds_angstrom": {"O130–Zr144": 2.83, "O132–Zr285": 3.21}}]}}, {"charge": "0", "formation_energy_eV": {"HSE06": 2.37, "HISS": 2.35, "r²SCAN": 2.28}, "in_HSE06": {"net_spin_moment_mu_B": 1, "atoms": [{"atom": "H290", "bonds_angstrom": {}, "iao_charge": 0.01}], "largest_move_of_a_host_atom_angstrom": {"within 5 Å": 0.05, "beyond": 0.01}, "hirshfeld_spins": {"H290": 0.78}, "hyperfine_couplings_MHz": [{"atom": "H290", "isotope": "H-1", "isotropic": 1457.4, "principal_values": [1456.2, 1457.6, 1458.4]}, {"atom": "O241", "isotope": "O-17", "isotropic": -11.8, "principal_values": [-18.2, -8.7, -8.5]}, {"atom": "O289", "isotope": "O-17", "isotropic": -7.8, "principal_values": [-12.8, -5.3, -5.2]}, {"atom": "O164", "isotope": "O-17", "isotropic": -7.7, "principal_values": [-12.6, -5.4, -5.3]}], "localised_orbitals": [{"eV": -2.81, "spin": "up", "filling": 1.0, "share_on_the_near_atoms": 0.69, "largest_shares": {"H290": 0.52}}], "included_correction_for_periodic_images_eV": 0.0, "near_atoms_angstrom": {"H290": [0.0, 0.0, 0.0], "O241": [-2.14, -1.22, 0.97], "O289": [2.51, -0.3, -0.92], "O120": [-2.4, 0.12, -1.33], "O164": [2.04, -0.56, 1.77], "Si138": [2.51, -1.24, 0.38], "O127": [0.26, 2.38, 1.58], "O236": [-1.2, 2.4, -1.29], "O220": [1.45, 1.73, -1.97], "O201": [1.61, -2.58, 0.1], "Si254": [-3.0, -1.04, -0.39], "Si160": [0.29, 2.83, -1.77], "O132": [-2.17, 1.37, 2.29], "Si119": [-2.45, 1.59, -1.96], "Zr239": [-1.89, -0.76, 2.88], "Si251": [2.85, 0.92, -1.89], "O286": [0.35, -2.39, 2.72]}}, "change of HSE06's formation energy in a cell of twice the area, eV": 0.0}, {"charge": "−1", "formation_energy_eV": {"HSE06": 0.77, "HISS": 0.89, "r²SCAN": 0.49}, "in_HSE06": {"net_spin_moment_mu_B": 0, "atoms": [{"atom": "H290", "bonds_angstrom": {"Zr140": 1.834}, "iao_charge": -0.28}, {"atom": "Zr140", "bonds_angstrom": {"H290": 1.834, "O201": 1.968, "O173": 2.031, "O252": 2.081, "O139": 2.183}, "iao_charge": 1.57, "iao_charge_in_the_clean_stack": 1.73}, {"atom": "O286", "bonds_angstrom": {"Zr182": 2.061, "Zr208": 2.064, "Zr239": 2.173}, "bond_angles_degrees": [99.0, 104.5, 106.1], "iao_charge": -0.77, "iao_charge_in_the_clean_stack": -0.77}], "new_bonds_angstrom": {"Zr140–H290": 1.83}, "broken_bonds_angstrom": {"Zr140–O286": 2.89}, "largest_move_of_a_host_atom_angstrom": {"within 5 Å": 0.57, "beyond": 0.26}, "localised_orbitals": [{"eV": -2.27, "spin": "both", "filling": 1.0, "share_on_the_near_atoms": 0.83, "largest_shares": {"H290": 0.61, "Zr140": 0.13}}], "included_correction_for_periodic_images_eV": -0.08, "near_atoms_angstrom": {"O289": [2.43, -0.18, -0.84], "O241": [-2.16, -1.16, 0.98], "Si138": [2.46, -1.14, 0.46], "O164": [2.03, -0.45, 1.84], "O120": [-2.42, 0.1, -1.35], "O127": [0.22, 2.29, 1.61], "O201": [1.55, -2.44, 0.19], "O236": [-1.18, 2.36, -1.31], "O220": [1.43, 1.67, -2.23], "Si254": [-3.01, -1.02, -0.37], "Si160": [0.31, 2.77, -1.81], "O286": [-0.04, -1.99, 2.83], "Zr239": [-1.82, -0.75, 2.9], "O132": [-2.21, 1.43, 2.33], "Si119": [-2.46, 1.58, -1.96], "Si251": [2.84, 0.92, -1.92], "Zr182": [1.43, -0.83, 3.69], "Zr140": [0.87, -4.07, 1.04], "H290": [0.43, -4.75, -0.61], "O173": [-0.81, -4.34, 2.15], "O139": [1.28, 4.75, 1.62], "O252": [2.72, -4.17, 1.98], "Zr208": [-0.56, -3.4, 4.24]}}, "change of HSE06's formation energy in a cell of twice the area, eV": 0.0, "higher_forms_without_the_electronic_search": {"r²SCAN": [{"eV_higher": 0.47, "net_spin_moment_mu_B": 0, "new_bonds_angstrom": {"O143–Zr285": 2.76, "O225–Zr274": 2.15, "Si271–H290": 1.45}, "broken_bonds_angstrom": {"O173–Zr208": 2.85, "O225–Si271": 3.11}}, {"eV_higher": 1.29, "net_spin_moment_mu_B": 0, "new_bonds_angstrom": {"O190–Zr230": 2.2, "Si282–H290": 1.5}}, {"eV_higher": 1.32, "net_spin_moment_mu_B": 0, "new_bonds_angstrom": {"Zr239–H290": 1.84}, "broken_bonds_angstrom": {"Zr239–O273": 2.86}}, {"eV_higher": 1.8, "net_spin_moment_mu_B": 0, "new_bonds_angstrom": {"Si138–H290": 1.52}}]}}], "agreement_of_the_functionals": {"formation_energies_of_one_sign": "2 of 3"}, "run_times": ["r²SCAN relaxation in our DFT code, 28 runs (289 to 290 atoms): 106 to 2,438 s each on 16 vCPUs (AMD EPYC, AMD EPYC 9755, Intel Xeon, Intel Xeon 6975P-C).", "search of the defect's forms with the learned potential PET-MAD, 2 runs (290 atoms): 646 to 815 s each on 16 vCPUs (AMD EPYC, Intel Xeon).", "r²SCAN single point with a search for lower states in our DFT code, 5 runs (289 to 290 atoms): 267 to 548 s each on 16 vCPUs (AMD EPYC, Intel Xeon).", "r²SCAN rough single points on the proposed forms in our DFT code, 8 runs (290 atoms): 121 to 266 s each on 16 vCPUs (AMD EPYC, Intel Xeon, Intel Xeon 6975P-C).", "r²SCAN relaxation in our DFT code, 2 runs (290 atoms): 26 to 27 s each on one H100.", "relaxations with a learned potential, and not DFT, 6 runs (290 atoms): 10 to 19 s each on one shared H100.", "HSE06 relaxation in our DFT code, 5 runs (289 to 290 atoms): 423 to 723 s each on 32 vCPUs (AMD EPYC, AMD EPYC 9755).", "HSE06 single point with a search for lower states in our DFT code, 4 runs (289 to 290 atoms): 1,065 to 2,161 s each on 32 vCPUs (AMD EPYC, Intel Xeon).", "HISS single point with a search for lower states in our DFT code, 4 runs (289 to 290 atoms): 944 to 1,848 s each on 32 vCPUs (AMD EPYC, Intel Xeon).", "TASK single point with a search for lower states in our DFT code, 4 runs (289 to 290 atoms): 371 to 1,064 s each on 16 vCPUs (AMD EPYC, Intel Xeon).", "HSE06 relaxation in our DFT code, 4 runs (578 to 579 atoms): 58 to 108 s each on one H100."]}